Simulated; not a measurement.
{"formula": "MgCo4Zn8", "space_group": "I4/mmm", "property": "plasma frequency and Fermi velocity", "method": {"name": "r²SCAN", "program": "The DFT code and BoltzTraP2 26.3.1", "known_error": "In our tests on 28 metals, its plasma frequencies missed the measured ones by 13% in the median and were mostly too high, most of all in the magnets Fe and FeSn, at 1.7 and 2.6 times the measured."}, "notes": ["BoltzTraP2 interpolated the bands from 780 irreducible k-points. The sums over the Fermi surface are at 300 K, without spin–orbit coupling. The plasma frequency is Drude's, unscreened. All electrons are taken to have one mean free path λ, which isn't calculated. Correlations that make electrons heavier are left out.", "These are the figures of the magnetic order that is given, and can change much with that order.", "The remaining notes are on the crystal's structure and ground state.", "r²SCAN puts the magnetic metals Cr, Fe and Co too low in energy beside many of their compounds, so one that has been made can seem unstable, most of all where that element is among its competing phases.", "r²SCAN can give a metal moments that are too large, or that the real one lacks, and can choose the wrong order."], "caution": "The crystal's structure or ground state is in some doubt; see the notes after the results.", "structure": {"cell": {"a": 8.515, "c": 4.893}, "sites": [["Mg", "2a", 0, 0, 0], ["Co", "8f", 0.25, 0.25, 0.25], ["Zn", "8i", 0.3286, 0, 0], ["Zn", "8j", 0.2764, 0.5, 0]], "relaxed_in": "r²SCAN", "starting_structure": "a calculated one from the Alexandria database"}, "values": {"plasma_frequency_eV": 4.97, "rms_fermi_velocity_1e5_m_per_s": 6.59, "resistivity_times_mean_free_path_1e-16_ohm_m2": 14.9, "lowest_plasma_frequency_eV": 3.9, "highest_plasma_frequency_eV": 5.43, "resistivity_times_mean_free_path_along_best_axis_1e-16_ohm_m2": 12.6, "resistivity_times_mean_free_path_along_worst_axis_1e-16_ohm_m2": 23.1, "spin_polarisation_of_current_percent": 67}, "ground_state": {"method": "r²SCAN", "program": "dft", "energy_above_hull_meV_per_atom": 32, "magnetic_order": "ferromagnetic", "kind_of_order_is_decided_in_this_method": false}, "notes_on_the_results": {"notes": ["The plasma frequency is 5.43 eV in the ab plane and 3.90 along c, with a root mean square of 4.97.", "The resistivity times λ is 12.6 × 10⁻¹⁶ Ω m² in the ab plane and 23.1 along c, with a harmonic mean of 14.9.", "The mean plasma frequency is 4.54 eV for the majority spin and 2.03 eV for the minority spin, which add in squares. In these sums the two spins have 0.17 and 0.13 states per eV and atom, with root-mean-square velocities of 7.93 and 4.12 × 10⁵ m/s. With one relaxation time, the current's spin polarisation is 67%, in favour of the majority spin.", "The remaining notes are on the crystal's structure and ground state.", "The magnetic order is undecided, since the lowest states are too close to rank with confidence."]}, "run_times": {"this_property": ["r²SCAN single point with band energies, 8 runs (13 atoms, 500 k-points, spin-polarised): from 22 s (bands at 60 k-points) to 48 s (bands at 320 k-points) on 16 vCPUs (AMD EPYC), summing to 4.7 min.", "BoltzTraP2, band interpolation and Boltzmann transport, 4 runs (13 atoms): from 11 s (15 bands, 60 irreducible k-points) to 23 s (16 bands, 780 irreducible k-points) on 4 vCPUs (AMD EPYC), summing to 70 s.", "Together these used 79 vCPU-minutes."]}}